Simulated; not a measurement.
{"formula": "Sr2OsO6", "space_group": "P2_1/c", "property": "relaxed structure and formation energy", "method": {"name": "r²SCAN", "program": "dft", "known_error": "On oxides and halides in our tests, it missed measured formation enthalpies by 0.07 eV per atom and volumes by 1% on average. Its competing phases and elements may have used any of our builds. Put on one zero, their energies agreed within 0.13 meV per atom in nine of ten, but about one magnetic run in fifty ended in another state."}, "notes": ["A learned potential took the relaxation's first steps, and DFT finished it. No distortion of lower symmetry was looked for, except any that an order of spins or orbitals brings, so the crystal may be unstable against one.", "The values with spin–orbit coupling rest on a further run, with no atom moved. All the others leave it out.", "The hull is built from a list of measured and predicted phases of these elements, in the same method. Most of those were relaxed by a learned potential and then loosely by DFT, which in a few left the potential's cell as it was.", "In our tests the cohesive energies of 22 transition metals missed by 0.4 eV per atom on average, and a compound carries its elements' errors in proportion.", "A label such as O1 counts that element's sites, in the structure's order.", "The formation energy is relative to fcc Sr (ferromagnetic in r²SCAN, unlike the real metal; the moments lower that metal by about 8 meV per Sr atom), hcp Os and O₂ molecules.", "The gap in r²SCAN is typically 20 to 30% too narrow, by our tests."], "values": {"formation_energy_eV_per_atom": -2.076, "energy_above_hull_meV_per_atom": 15, "cohesive_energy_eV_per_atom": 5.27, "band_gap_eV": 1.49, "gap_is_direct": false, "least_direct_gap_eV": 1.52, "density_g_per_cm3": 5.59, "volume_Å3_per_atom": 15.24, "magnetic_order": "none", "formation_energy_with_spin_orbit_eV_per_atom": -2.075, "band_gap_with_spin_orbit_eV": 1.41, "least_direct_gap_with_spin_orbit_eV": 1.44, "dimensions_of_bonding": 3, "is_polar": false, "nearest_neighbours_Å": {"Os–O": 1.83, "Sr–O": 2.48}, "neighbours": {"Sr": "8 O at 2.48 to 2.86 Å [1 more O at 3.40 Å]", "Os": "6 O (2 at 1.83, 2 at 1.85 and 2 at 1.86 Å) [OsO₆ octahedron]", "O1": "1 Os at 1.83 Å and 2 Sr at 2.49 and 2.51 Å", "O2": "1 Os at 1.85 Å and 3 Sr (1 at 2.58, 1 at 2.69 and 1 at 2.86 Å)", "O3": "1 Os at 1.86 Å and 3 Sr (1 at 2.48, 1 at 2.60 and 1 at 2.62 Å)"}, "shortest_distances_of_other_pairs_Å": {"Sr–Os": 3.27, "Sr–Sr": 3.97}, "lowest_mixture_of_other_formulas": [{"formula": "SrOsO5", "space_group": "Pbcm", "share_of_atoms": 0.359, "formation_energy_eV_per_atom": -1.712, "structure_is_from": "our own calculations"}, {"formula": "Sr11Os4O24", "space_group": "I4_1/a", "share_of_atoms": 0.333, "formation_energy_eV_per_atom": -2.4, "structure_is_from": "the Materials Project"}, {"formula": "Sr3OsO6(O2)", "space_group": "P-1", "share_of_atoms": 0.308, "formation_energy_eV_per_atom": -2.1, "structure_is_by_analogy": true}], "energy_above_that_mixture_meV_per_atom": -15}, "structure": {"cell": {"a": 5.603, "b": 6.391, "c": 9.037, "beta": 122.03}, "sites": [["Sr", "4e", 0.2863, 0.0878, 0.7458], ["Os", "2a", 0, 0, 0], ["O", "4e", 0.1047, 0.0484, 0.2268], ["O", "4e", 0.1938, 0.7485, 0.0656], ["O", "4e", 0.3212, 0.1398, 0.0419]], "relaxed_in": "r²SCAN", "before_relaxation": {"source": "a calculated one from the Alexandria database", "space_group": "P2_1/c", "cell": {"a": 5.727, "b": 6.416, "c": 9.26, "beta": 122.21}, "sites": [["Sr", "4e", 0.2871, 0.0877, 0.7506], ["Os", "2a", 0, 0, 0], ["O", "4e", 0.0944, 0.0528, 0.2228], ["O", "4e", 0.1962, 0.7477, 0.0708], ["O", "4e", 0.321, 0.1423, 0.0452]]}}, "notes_on_the_results": {"notes": ["Through its 8 O, Sr shares a face with 1 Os, edges with 4 Sr and 2 Os, and corners with 6 Sr and 1 Os. Through its 6 O, Os shares faces with 2 Sr, edges with 4 Sr, and corners with 2 Sr.", "The crystal lies 15 meV per atom above another structure of this formula, one built by analogy with a form of SrCaOsO₆, in space group P-3. That structure has a formation energy of −2.091 eV per atom and 12.6 Å³ per atom, and is listed with 9 atoms in its primitive cell. On its own mesh of k-points, that structure's gap is 1.2 eV in r²SCAN.", "The relaxed crystal is itself among the listed phases, one from Alexandria.", "No moments survive from a start with parallel spins.", "The band gap is indirect, from a point near k = (0.06, 0.35, 0) to Γ. The least direct gap lies at Γ. Here k is in the reciprocal axes of the conventional cell."]}, "run_times": {"relaxation_and_ground_state": ["The learned potential PET-MAD, first guess at the structure, which DFT may not use (18 atoms): 13 s on 4 vCPUs (AMD EPYC).", "r²SCAN single point, 2 runs (18 atoms): 9 s (24 k-points) and 20 s (36 k-points, spin-polarised) on 4 vCPUs (Intel Xeon).", "r²SCAN single point (18 atoms, 140 k-points): 6 s on 16 vCPUs (AMD EPYC).", "r²SCAN relaxation (18 atoms, 36 k-points, 6 steps): 9 s on 16 vCPUs (Intel Xeon).", "r²SCAN single point with band energies (18 atoms, 36 k-points, bands at 67 k-points): 7 s on 16 vCPUs (Intel Xeon).", "r²SCAN single point with band energies (18 atoms, 36 k-points, bands at 20 k-points): 26 s on 4 vCPUs (Intel Xeon).", "r²SCAN+SOC single point with band energies (18 atoms, 24 k-points, bands at 15 k-points): 7 s on 16 vCPUs (AMD EPYC).", "Together these used 12 vCPU-minutes."]}}